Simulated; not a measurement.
{"material": "amorphous Ba₀.₆Si₀.₄O₁.₄ on GaAs", "family": "amorphous insulators on silicon, germanium and other cubic channels", "design": {"channel": "GaAs", "host": "Ba", "guest": "Si", "share": 0.4, "nitrogen": 0}, "what": "one periodic stack of amorphous Ba₀.₆Si₀.₄O₁.₄ and GaAs(001), with two interfaces", "formula": "Ba32Ga48As40O86Si21", "method": "A stack is periodic, with two abrupt interfaces on GaAs(001), and has no native oxide, interlayer, hydrogen or fixed charge. Both of the channel's faces end in Ga. The insulator has just enough extra anions to take the electrons of the faces' cut bonds. The insulator was melted and quenched between the faces by the learned potential PET-MAD, with every mass set to 25 u, under restraints that keep the channel whole, its back bonds free of anions, the anions apart and the film unpolarised. Then r²SCAN relaxed it for up to about eight steps at one k-point, with the channel's inner planes held, and lined up the two sides by the potentials at their atoms. The insulator's edges are medians over 6 cells of the glass alone, which PET-MAD quenched and r²SCAN relaxed. They are from PBE0 with 1/ε∞ of exact exchange, in one snapshot of PET-MAD's zero-point and 300 K vibrations. The channel's edges are HSE06's at r²SCAN's lattice, with the valence edge raised as spin–orbit coupling raises r²SCAN's. The code is our DFT code, but for the channel's lattice and spin–orbit shift and the glass's ε∞, which are VASP's.", "check_against_measurements": {"summary": "This method failed its check, against internal photoemission from one group on 12 channels and photoemission from seven groups on silicon. Between channels, a change in the insulator's conduction edge over the channel's valence edge was 0.68 eV off (root mean square), where 0.5 was allowed and predicting no change gives 0.70. A change of insulator was 0.69 eV off for electrons, against 0.64, and 0.87 for holes, against 0.92. Without silica, both were about twice as far off as predicting no change. Against internal photoemission, the conduction edges of insulators other than silica lay 0.5 eV too low on silicon, on average, and 0.5 eV too high on germanium. Barriers for holes were 0.7 eV too high on average, and Al₂O₃'s and HfO₂'s on silicon 0.9 to 2.3 eV too high. Nine of the alloy channels weren't compared, SiGe among them. The channel's gap, which the barrier for electrons subtracts, is unchecked, as are the density, the permittivity and the bonds.", "properties": {}}, "caveats": ["The potential feels no long-range field, and it sets where the ions near the interface end up, and so the interface's dipole. Melting eight pairs again in r²SCAN moved their mean barriers by up to 0.7 eV, and the standard errors leave that out.", "A stack has a gap if r²SCAN gives it over 0.3 eV at its one k-point. The others are averaged in, and the mean is unsound if they are the majority.", "By our own rule, a cell is partly crystallised if its cations' strongest Bragg peak is over half a perfect crystal's. Glassy ones have 0.15 to 0.4 of it, and some lie between.", "The hybrid's gaps of these glasses can miss those of real films by about 2 eV either way. Silica's is 9.9 eV against a measured 8.9 (Afanas'ev and Stesmans, 2000)."], "this_stack": {"electron_barrier_ev": 2.196, "hole_barrier_ev": 2.851, "r2scan_gap_at_one_k_point_ev": 1.524}, "mean_of_all_stacks": {"electron_barrier_ev": 2.53, "hole_barrier_ev": 2.516, "percent_with_a_gap": 90.0}, "partly_crystallised": false, "strongest_bragg_peak_of_the_cations": 0.14, "mean_atom_of_the_channel_faces": {"bonds_to_insulator_anions": 1.938, "bonds_to_insulator_cations": 0.0, "bonds_along_the_face": 0.0, "share_with_under_four_bonds": 0.188}, "largest_force_left_ev_angstrom": 0.114, "quench_ps": 13.8, "structure_from_learned_potential": {"lattice_angstrom": [[11.336, 0.0, 0.0], [0.0, 11.336, 0.0], [0.0, 0.0, 35.794]], "sites_fractional": [["Ga", 0.011, 0.0175, 0.3952], ["Ga", 0.2366, 0.2032, 0.3913], ["Ga", 0.0091, 0.5058, 0.3903], ["Ga", 0.2038, 0.734, 0.4002], ["Ga", 0.583, 0.9998, 0.4164], ["Ga", 0.8045, 0.3187, 0.3854], ["Ga", 0.5069, 0.5444, 0.3944], ["Ga", 0.7332, 0.7251, 0.3965], ["As", 0.1372, 0.3705, 0.3572], ["As", 0.3876, 0.1012, 0.358], ["As", 0.1138, 0.8739, 0.3564], ["As", 0.3624, 0.6432, 0.3576], ["As", 0.6185, 0.3849, 0.3582], ["As", 0.8755, 0.1356, 0.3572], ["As", 0.6318, 0.8808, 0.3604], ["As", 0.8742, 0.6262, 0.3546], ["Ga", 0.0062, 0.254, 0.3164], ["Ga", 0.2524, 0.9993, 0.3175], ["Ga", 0.997, 0.7511, 0.3157], ["Ga", 0.2542, 0.5021, 0.3173], ["Ga", 0.4936, 0.2429, 0.3187], ["Ga", 0.7501, 0.0031, 0.3176], ["Ga", 0.4981, 0.759, 0.3185], ["Ga", 0.748, 0.4998, 0.316], ["As", 0.125, 0.125, 0.2771], ["As", 0.375, 0.375, 0.2771], ["As", 0.125, 0.625, 0.2771], ["As", 0.375, 0.875, 0.2771], ["As", 0.625, 0.125, 0.2771], ["As", 0.875, 0.375, 0.2771], ["As", 0.625, 0.625, 0.2771], ["As", 0.875, 0.875, 0.2771], ["Ga", 0.0, 0.0, 0.2375], ["Ga", 0.25, 0.25, 0.2375], ["Ga", 0.0, 0.5, 0.2375], ["Ga", 0.25, 0.75, 0.2375], ["Ga", 0.5, 0.0, 0.2375], ["Ga", 0.75, 0.25, 0.2375], ["Ga", 0.5, 0.5, 0.2375], ["Ga", 0.75, 0.75, 0.2375], ["As", 0.125, 0.375, 0.1979], ["As", 0.375, 0.125, 0.1979], ["As", 0.125, 0.875, 0.1979], ["As", 0.375, 0.625, 0.1979], ["As", 0.625, 0.375, 0.1979], ["As", 0.875, 0.125, 0.1979], ["As", 0.625, 0.875, 0.1979], ["As", 0.875, 0.625, 0.1979], ["Ga", 0.0, 0.25, 0.1584], ["Ga", 0.25, 0.0, 0.1584], ["Ga", 0.0, 0.75, 0.1584], ["Ga", 0.25, 0.5, 0.1584], ["Ga", 0.5, 0.25, 0.1584], ["Ga", 0.75, 0.0, 0.1584], ["Ga", 0.5, 0.75, 0.1584], ["Ga", 0.75, 0.5, 0.1584], ["As", 0.125, 0.125, 0.1188], ["As", 0.375, 0.375, 0.1188], ["As", 0.125, 0.625, 0.1188], ["As", 0.375, 0.875, 0.1188], ["As", 0.625, 0.125, 0.1188], ["As", 0.875, 0.375, 0.1188], ["As", 0.625, 0.625, 0.1188], ["As", 0.875, 0.875, 0.1188], ["Ga", 0.0014, 0.9978, 0.0798], ["Ga", 0.2581, 0.2444, 0.08], ["Ga", 0.9944, 0.5026, 0.0783], ["Ga", 0.247, 0.7556, 0.0796], ["Ga", 0.4996, 0.0009, 0.0775], ["Ga", 0.7412, 0.2574, 0.0786], ["Ga", 0.5019, 0.4968, 0.0797], ["Ga", 0.7571, 0.7426, 0.0774], ["As", 0.1254, 0.3707, 0.0428], ["As", 0.3874, 0.1375, 0.0366], ["As", 0.1402, 0.8916, 0.0396], ["As", 0.3649, 0.6208, 0.0412], ["As", 0.6355, 0.3943, 0.0383], ["As", 0.8613, 0.1164, 0.0409], ["As", 0.6293, 0.8699, 0.0379], ["As", 0.8823, 0.6226, 0.0325], ["Ga", 0.0322, 0.2028, 0.0154], ["Ga", 0.2513, 0.0341, 0.9958], ["Ga", 0.0051, 0.7796, 0.0024], ["Ga", 0.2599, 0.4766, 0.0022], ["Ga", 0.4896, 0.2977, 0.9993], ["Ga", 0.7743, 0.9706, 0.9969], ["Ga", 0.5364, 0.6975, 0.0112], ["Ga", 0.746, 0.5221, 0.9834], ["Ba", 0.6094, 0.4276, 0.4667], ["O", 0.4401, 0.2592, 0.4931], ["O", 0.7913, 0.539, 0.8585], ["O", 0.1085, 0.3195, 0.5127], ["O", 0.5574, 0.631, 0.7897], ["O", 0.6889, 0.2123, 0.7039], ["O", 0.7096, 0.4185, 0.7397], ["O", 0.055, 0.7395, 0.787], ["Ba", 0.5029, 0.3786, 0.7062], ["O", 0.2936, 0.9903, 0.8714], ["Si", 0.7698, 0.2889, 0.733], ["Si", 0.138, 0.2815, 0.8549], ["O", 0.5934, 0.8529, 0.5738], ["Si", 0.6831, 0.3081, 0.9347], ["O", 0.7806, 0.4798, 0.59], ["Ba", 0.9872, 0.5973, 0.6092], ["Si", 0.4028, 0.6188, 0.6651], ["O", 0.4417, 0.3604, 0.8536], ["O", 0.9003, 0.4184, 0.5277], ["O", 0.9199, 0.7795, 0.845], ["O", 0.2886, 0.6798, 0.9247], ["O", 0.6166, 0.646, 0.8937], ["Si", 0.3966, 0.1101, 0.6343], ["Si", 0.5879, 0.9954, 0.5723], ["O", 0.5573, 0.2673, 0.952], ["Ba", 0.0196, 0.5619, 0.8337], ["O", 0.1945, 0.2578, 0.8956], ["Si", 0.9403, 0.8433, 0.6573], ["O", 0.6542, 0.4172, 0.9051], ["O", 0.2399, 0.7393, 0.5554], ["Ba", 0.6698, 0.7833, 0.8356], ["O", 0.3361, 0.7124, 0.7689], ["Ba", 0.9072, 0.9401, 0.5737], ["O", 0.6013, 0.6003, 0.9779], ["O", 0.0363, 0.3605, 0.5851], ["O", 0.1186, 0.1291, 0.9811], ["Si", 0.1571, 0.6453, 0.9364], ["O", 0.3265, 0.5017, 0.6768], ["O", 0.9572, 0.7982, 0.7], ["O", 0.4365, 0.4731, 0.4332], ["Ba", 0.9996, 0.3975, 0.9302], ["O", 0.0716, 0.6006, 0.9027], ["O", 0.4131, 0.6388, 0.6199], ["O", 0.8062, 0.5695, 0.934], ["O", 0.8193, 0.9155, 0.5008], ["O", 0.8899, 0.8722, 0.9813], ["O", 0.8899, 0.4132, 0.4171], ["O", 0.1056, 0.609, 0.4198], ["O", 0.0704, 0.4357, 0.7384], ["O", 0.9371, 0.1882, 0.5444], ["Ba", 0.4845, 0.2559, 0.5608], ["Ba", 0.4341, 0.8827, 0.7284], ["Si", 0.7679, 0.4562, 0.5452], ["O", 0.1148, 0.124, 0.4138], ["O", 0.9589, 0.9619, 0.4418], ["Ba", 0.4292, 0.5046, 0.9146], ["O", 0.7366, 0.2026, 0.9088], ["O", 0.3459, 0.0407, 0.4693], ["Ba", 0.4238, 0.8495, 0.9039], ["O", 0.268, 0.8398, 0.4346], ["Si", 0.0247, 0.3643, 0.7026], ["Ba", 0.1543, 0.6506, 0.7259], ["Si", 0.943, 0.8177, 0.8016], ["O", 0.7068, 0.0601, 0.5883], ["O", 0.3614, 0.5592, 0.8257], ["Si", 0.1133, 0.778, 0.533], ["Ba", 0.2204, 0.3515, 0.6337], ["Ba", 0.6557, 0.0308, 0.6621], ["O", 0.7307, 0.0058, 0.4398], ["O", 0.6323, 0.6198, 0.4191], ["O", 0.4374, 0.7823, 0.8314], ["O", 0.6174, 0.007, 0.8866], ["Ba", 0.1148, 0.0967, 0.4863], ["Ba", 0.9366, 0.6123, 0.4801], ["Si", 0.8307, 0.9146, 0.4556], ["Ba", 0.7418, 0.1431, 0.5039], ["O", 0.0841, 0.7529, 0.9571], ["O", 0.8403, 0.7652, 0.6339], ["Ba", 0.1523, 0.0294, 0.6832], ["O", 0.729, 0.5716, 0.5206], ["O", 0.4746, 0.0429, 0.5995], ["Ba", 0.7291, 0.6772, 0.7234], ["Ba", 0.6371, 0.6608, 0.6124], ["O", 0.5404, 0.6008, 0.6801], ["Ba", 0.2177, 0.9201, 0.8077], ["O", 0.2174, 0.3793, 0.8297], ["O", 0.3856, 0.5957, 0.5108], ["O", 0.1003, 0.9168, 0.5315], ["O", 0.5018, 0.8875, 0.4447], ["O", 0.3354, 0.7373, 0.6813], ["Si", 0.7281, 0.0525, 0.9113], ["Ba", 0.4173, 0.1598, 0.894], ["Si", 0.0028, 0.3173, 0.5428], ["O", 0.4531, 0.2405, 0.6396], ["Si", 0.3582, 0.415, 0.8213], ["O", 0.2605, 0.12, 0.6216], ["O", 0.1616, 0.5298, 0.965], ["O", 0.1229, 0.1651, 0.829], ["Ba", 0.6432, 0.4234, 0.8107], ["O", 0.1683, 0.7049, 0.495], ["O", 0.8552, 0.0096, 0.8958], ["O", 0.8047, 0.7783, 0.4417], ["O", 0.3713, 0.8281, 0.5004], ["O", 0.9715, 0.959, 0.7977], ["O", 0.3043, 0.2412, 0.4373], ["Si", 0.3047, 0.7068, 0.5144], ["Ba", 0.612, 0.776, 0.5019], ["Si", 0.368, 0.8994, 0.4597], ["O", 0.251, 0.0274, 0.7454], ["O", 0.4093, 0.0168, 0.6682], ["O", 0.0075, 0.3403, 0.8603], ["O", 0.0076, 0.4396, 0.6638], ["O", 0.6569, 0.8865, 0.7136], ["O", 0.3087, 0.994, 0.9514], ["Ba", 0.2543, 0.4474, 0.4675], ["O", 0.676, 0.3486, 0.5368], ["Ba", 0.2079, 0.2407, 0.7632], ["O", 0.3985, 0.3707, 0.7803], ["Si", 0.4233, 0.6728, 0.8024], ["Si", 0.4107, 0.1717, 0.4588], ["Ba", 0.3069, 0.841, 0.6164], ["Si", 0.7192, 0.5482, 0.8973], ["Ba", 0.864, 0.2828, 0.627], ["O", 0.7769, 0.3612, 0.9648], ["O", 0.8195, 0.7929, 0.7789], ["O", 0.9028, 0.9853, 0.6576], ["Ba", 0.1239, 0.0319, 0.9113], ["Ba", 0.8918, 0.7797, 0.9141], ["O", 0.533, 0.1437, 0.4365], ["O", 0.5616, 0.0497, 0.5315], ["O", 0.7902, 0.2233, 0.773], ["O", 0.065, 0.8302, 0.6332], ["Ba", 0.8433, 0.9866, 0.7361], ["O", 0.1173, 0.2556, 0.6925], ["O", 0.8968, 0.2962, 0.7093], ["O", 0.703, 0.023, 0.9552], ["O", 0.3719, 0.3895, 0.9787], ["Ba", 0.892, 0.1423, 0.8334], ["O", 0.9962, 0.7108, 0.5458]]}, "structure_after_r2scan": {"lattice_angstrom": [[11.336, 0.0, 0.0], [0.0, 11.336, 0.0], [0.0, 0.0, 35.794]], "sites_fractional": [["Ga", 0.0118, 0.0154, 0.3937], ["Ga", 0.241, 0.1969, 0.3934], ["Ga", 0.0111, 0.5055, 0.3879], ["Ga", 0.2068, 0.7295, 0.3997], ["Ga", 0.58, 0.9893, 0.4167], ["Ga", 0.8048, 0.3191, 0.3872], ["Ga", 0.5055, 0.53, 0.3935], ["Ga", 0.7267, 0.7176, 0.3986], ["As", 0.1414, 0.3668, 0.3574], ["As", 0.3897, 0.0987, 0.3581], ["As", 0.1172, 0.8718, 0.3562], ["As", 0.3648, 0.6398, 0.3574], ["As", 0.6215, 0.3809, 0.3574], ["As", 0.8743, 0.1359, 0.3576], ["As", 0.632, 0.8751, 0.3608], ["As", 0.8716, 0.6274, 0.3549], ["Ga", 0.0061, 0.2534, 0.3168], ["Ga", 0.2524, 0.9991, 0.3175], ["Ga", 0.9971, 0.7511, 0.3158], ["Ga", 0.2547, 0.5017, 0.3173], ["Ga", 0.4934, 0.2415, 0.3186], ["Ga", 0.7498, 0.0019, 0.3181], ["Ga", 0.4982, 0.7574, 0.3185], ["Ga", 0.7487, 0.4996, 0.3159], ["As", 0.125, 0.125, 0.2771], ["As", 0.375, 0.375, 0.2771], ["As", 0.125, 0.625, 0.2771], ["As", 0.375, 0.875, 0.2771], ["As", 0.625, 0.125, 0.2771], ["As", 0.875, 0.375, 0.2771], ["As", 0.625, 0.625, 0.2771], ["As", 0.875, 0.875, 0.2771], ["Ga", 0.0, 0.0, 0.2375], ["Ga", 0.25, 0.25, 0.2375], ["Ga", 0.0, 0.5, 0.2375], ["Ga", 0.25, 0.75, 0.2375], ["Ga", 0.5, 0.0, 0.2375], ["Ga", 0.75, 0.25, 0.2375], ["Ga", 0.5, 0.5, 0.2375], ["Ga", 0.75, 0.75, 0.2375], ["As", 0.125, 0.375, 0.1979], ["As", 0.375, 0.125, 0.1979], ["As", 0.125, 0.875, 0.1979], ["As", 0.375, 0.625, 0.1979], ["As", 0.625, 0.375, 0.1979], ["As", 0.875, 0.125, 0.1979], ["As", 0.625, 0.875, 0.1979], ["As", 0.875, 0.625, 0.1979], ["Ga", 0.0, 0.25, 0.1584], ["Ga", 0.25, 0.0, 0.1584], ["Ga", 0.0, 0.75, 0.1584], ["Ga", 0.25, 0.5, 0.1584], ["Ga", 0.5, 0.25, 0.1584], ["Ga", 0.75, 0.0, 0.1584], ["Ga", 0.5, 0.75, 0.1584], ["Ga", 0.75, 0.5, 0.1584], ["As", 0.125, 0.125, 0.1188], ["As", 0.375, 0.375, 0.1188], ["As", 0.125, 0.625, 0.1188], ["As", 0.375, 0.875, 0.1188], ["As", 0.625, 0.125, 0.1188], ["As", 0.875, 0.375, 0.1188], ["As", 0.625, 0.625, 0.1188], ["As", 0.875, 0.875, 0.1188], ["Ga", 0.001, 0.9973, 0.0793], ["Ga", 0.2575, 0.2441, 0.0802], ["Ga", 0.995, 0.5024, 0.0781], ["Ga", 0.248, 0.7541, 0.0796], ["Ga", 0.501, 0.9996, 0.0778], ["Ga", 0.7437, 0.2553, 0.0783], ["Ga", 0.5013, 0.4977, 0.0795], ["Ga", 0.7575, 0.742, 0.077], ["As", 0.1252, 0.3689, 0.0426], ["As", 0.3869, 0.1353, 0.0374], ["As", 0.1407, 0.8894, 0.0395], ["As", 0.363, 0.6182, 0.0403], ["As", 0.6337, 0.3911, 0.0382], ["As", 0.8596, 0.1136, 0.0394], ["As", 0.6285, 0.8684, 0.0374], ["As", 0.8814, 0.6201, 0.0321], ["Ga", 0.032, 0.2008, 0.0151], ["Ga", 0.2523, 0.0304, 0.9966], ["Ga", 0.0069, 0.7756, 0.0022], ["Ga", 0.2598, 0.4709, 0.0011], ["Ga", 0.4874, 0.2915, 0.9999], ["Ga", 0.7746, 0.9636, 0.9954], ["Ga", 0.5346, 0.6961, 0.0106], ["Ga", 0.7411, 0.5128, 0.9846], ["Ba", 0.5591, 0.4639, 0.4791], ["O", 0.4469, 0.2392, 0.4973], ["O", 0.804, 0.4974, 0.8617], ["O", 0.0986, 0.3177, 0.5117], ["O", 0.5553, 0.6341, 0.7869], ["O", 0.6912, 0.2066, 0.6987], ["O", 0.6942, 0.3965, 0.7435], ["O", 0.0503, 0.7276, 0.788], ["Ba", 0.4926, 0.3654, 0.7067], ["O", 0.2932, 0.9777, 0.8727], ["Si", 0.7691, 0.2809, 0.7295], ["Si", 0.1426, 0.2679, 0.8554], ["O", 0.6389, 0.8684, 0.5848], ["Si", 0.6813, 0.2949, 0.9367], ["O", 0.775, 0.4717, 0.5924], ["Ba", 0.9855, 0.5864, 0.6081], ["Si", 0.398, 0.6094, 0.6631], ["O", 0.4439, 0.3415, 0.8517], ["O", 0.8919, 0.4141, 0.5291], ["O", 0.9051, 0.7594, 0.8447], ["O", 0.2856, 0.6703, 0.9227], ["O", 0.6255, 0.6277, 0.8876], ["Si", 0.3895, 0.0927, 0.6338], ["Si", 0.5968, 0.002, 0.5752], ["O", 0.558, 0.2489, 0.9543], ["Ba", 0.0176, 0.5459, 0.8332], ["O", 0.2021, 0.2454, 0.8956], ["Si", 0.9421, 0.8342, 0.6562], ["O", 0.6471, 0.4053, 0.9082], ["O", 0.2326, 0.7182, 0.5543], ["Ba", 0.6627, 0.7931, 0.8348], ["O", 0.3273, 0.6983, 0.77], ["Ba", 0.9084, 0.948, 0.5713], ["O", 0.6013, 0.6006, 0.9773], ["O", 0.0245, 0.3408, 0.5852], ["O", 0.1204, 0.1255, 0.9817], ["Si", 0.1543, 0.6369, 0.9355], ["O", 0.3274, 0.4869, 0.6718], ["O", 0.9971, 0.8273, 0.6984], ["O", 0.4182, 0.4595, 0.4289], ["Ba", 0.9925, 0.391, 0.9291], ["O", 0.0666, 0.5943, 0.9021], ["O", 0.4176, 0.6381, 0.6186], ["O", 0.803, 0.5584, 0.9349], ["O", 0.8239, 0.9238, 0.4997], ["O", 0.8955, 0.8712, 0.9806], ["O", 0.8983, 0.4131, 0.4162], ["O", 0.1058, 0.6066, 0.4178], ["O", 0.0647, 0.4228, 0.7411], ["O", 0.9296, 0.1782, 0.5394], ["Ba", 0.4882, 0.257, 0.5657], ["Ba", 0.4269, 0.8635, 0.7276], ["Si", 0.7622, 0.4559, 0.5473], ["O", 0.1129, 0.1226, 0.4133], ["O", 0.9596, 0.9541, 0.4393], ["Ba", 0.4257, 0.4943, 0.9126], ["O", 0.736, 0.1916, 0.91], ["O", 0.3468, 0.0245, 0.473], ["Ba", 0.4212, 0.841, 0.906], ["O", 0.2709, 0.8312, 0.4351], ["Si", 0.0209, 0.3664, 0.7023], ["Ba", 0.1473, 0.6409, 0.7255], ["Si", 0.9365, 0.8029, 0.8024], ["O", 0.6905, 0.1025, 0.5894], ["O", 0.3749, 0.5427, 0.8255], ["Si", 0.1077, 0.7654, 0.5317], ["Ba", 0.2088, 0.3325, 0.6334], ["Ba", 0.6509, 0.0119, 0.6627], ["O", 0.7307, 0.0019, 0.4381], ["O", 0.627, 0.609, 0.4197], ["O", 0.4313, 0.7717, 0.832], ["O", 0.6272, 0.9974, 0.882], ["Ba", 0.1099, 0.0889, 0.4861], ["Ba", 0.9259, 0.5998, 0.4788], ["Si", 0.8314, 0.9131, 0.4545], ["Ba", 0.7242, 0.1491, 0.4998], ["O", 0.0847, 0.7455, 0.9567], ["O", 0.8438, 0.7303, 0.6474], ["Ba", 0.1475, 0.0152, 0.6856], ["O", 0.7263, 0.5775, 0.5253], ["O", 0.4689, 0.0346, 0.5974], ["Ba", 0.7115, 0.6606, 0.7256], ["Ba", 0.6438, 0.6592, 0.6161], ["O", 0.5322, 0.5958, 0.6813], ["Ba", 0.2143, 0.9069, 0.8093], ["O", 0.2184, 0.3687, 0.8299], ["O", 0.3687, 0.5691, 0.5088], ["O", 0.1028, 0.9051, 0.5315], ["O", 0.5052, 0.8761, 0.4467], ["O", 0.322, 0.7227, 0.6795], ["Si", 0.7324, 0.0418, 0.9094], ["Ba", 0.4192, 0.1482, 0.8952], ["Si", 0.993, 0.3083, 0.5418], ["O", 0.4392, 0.2253, 0.6403], ["Si", 0.3589, 0.399, 0.8202], ["O", 0.2522, 0.0959, 0.6219], ["O", 0.1604, 0.5208, 0.9636], ["O", 0.127, 0.152, 0.8292], ["Ba", 0.635, 0.4308, 0.8128], ["O", 0.1624, 0.6939, 0.4933], ["O", 0.8628, 0.0047, 0.8949], ["O", 0.7986, 0.7748, 0.4436], ["O", 0.3739, 0.8038, 0.5007], ["O", 0.9641, 0.9448, 0.8], ["O", 0.3022, 0.2254, 0.4416], ["Si", 0.2969, 0.6869, 0.5132], ["Ba", 0.6248, 0.7987, 0.508], ["Si", 0.3708, 0.8848, 0.4616], ["O", 0.2505, 0.0158, 0.7461], ["O", 0.4078, 0.9971, 0.6668], ["O", 0.0116, 0.3242, 0.8608], ["O", 0.0332, 0.4532, 0.666], ["O", 0.6508, 0.8734, 0.7157], ["O", 0.3123, 0.9888, 0.9526], ["Ba", 0.2298, 0.437, 0.4615], ["O", 0.6668, 0.3535, 0.537], ["Ba", 0.1977, 0.2303, 0.7634], ["O", 0.3917, 0.357, 0.7784], ["Si", 0.4207, 0.664, 0.8023], ["Si", 0.4105, 0.1564, 0.4624], ["Ba", 0.2897, 0.8312, 0.6148], ["Si", 0.723, 0.5286, 0.8974], ["Ba", 0.8446, 0.2677, 0.6269], ["O", 0.7758, 0.3497, 0.9661], ["O", 0.8166, 0.78, 0.7777], ["O", 0.8853, 0.9685, 0.6509], ["Ba", 0.1224, 0.0234, 0.9131], ["Ba", 0.8872, 0.7684, 0.9146], ["O", 0.5285, 0.1295, 0.438], ["O", 0.5742, 0.0176, 0.5312], ["O", 0.8162, 0.2004, 0.764], ["O", 0.0498, 0.8188, 0.6252], ["Ba", 0.8442, 0.9718, 0.7362], ["O", 0.0957, 0.2439, 0.6927], ["O", 0.8792, 0.3289, 0.7021], ["O", 0.7012, 0.9985, 0.9517], ["O", 0.3743, 0.3859, 0.978], ["Ba", 0.8933, 0.1369, 0.8319], ["O", 0.9874, 0.7019, 0.5431]]}, "definitions": "The barrier for holes is the channel's valence edge less the insulator's, and that for electrons is the insulator's conduction edge less the channel's. By our own rule, the glass's valence edge passes over one filled level for every 20 anions, which in oxides usually puts it 0.2 to 0.7 eV under the highest, and with nitrogen can put it further. Its conduction edge passes over up to as many empty levels that are spread over fewer than ten atoms.", "run_times": ["r²SCAN and HSE06 on the channel's crystal in our DFT code (8 atoms): 46 s on 16 vCPUs (Intel Xeon).", "melt, quench and vibrations of the glass with PET-MAD, 6 runs (101 atoms): 2,441 to 2,555 s each on 4 vCPUs (AMD EPYC).", "r²SCAN relaxation of the glass in our DFT code, 6 runs (101 atoms): 226 to 687 s each on 16 vCPUs (AMD EPYC, Intel Xeon).", "levels of the glass in our DFT code, once with HSE06 and twice with dielectric-dependent PBE0, 6 runs (101 atoms): 217 to 261 s each on 16 vCPUs (AMD EPYC).", "melt and quench of the insulator on the channel with PET-MAD, 10 runs (227 atoms): 557 to 1,457 s each on 16 vCPUs (AMD EPYC, Intel Xeon).", "r²SCAN relaxation of the stack in our DFT code, 10 runs (227 atoms): 306 to 691 s each on 16 vCPUs (Intel Xeon)."]}